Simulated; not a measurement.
{"formula": "FeRh14Cu", "space_group": "Amm2", "property": "magnetic ground state among collinear orders", "method": {"name": "r²SCAN", "program": "dft", "known_error": "On metals of V to Ni other than oxides and halides in our tests, it told rightly whether a magnet has a net moment or is an antiferromagnet in 82 of 96, made strong magnets' net moments 14% too large on average, and gave moments to 13 of 22 that have no magnetic order. Its competing phases and elements may have used any of our builds. Put on one zero, their energies agreed within 0.13 meV per atom in nine of ten, but about one magnetic run in fifty ended in another state."}, "notes": ["The moments are spins alone, and a site's is that within a sphere whose radius is about 0.4 of its atom's shortest bond.", "A label such as Rh1 counts that element's sites, in the structure's order.", "r²SCAN puts the magnetic metals Cr, Fe and Co too low in energy beside many of their compounds, so one that has been made can seem unstable, most of all where that element is among its competing phases.", "Plain r²SCAN's moments in the antiferromagnetic metals that we tested were about right where the measured ones are large, but 1 to 2 μB too high where those are about 2 μB or less. Plain r²SCAN also gives moments, small or large, to many metals that have no magnetic order."], "caution": "Some of these results are doubtful; see the notes after them.", "structure": {"cell": {"a": 8.726, "b": 5.374, "c": 9.262}, "sites": [["Fe", "2a", 0, 0, 0], ["Rh", "2b", 0.5, 0, 0.1637], ["Rh", "2b", 0.5, 0, 0.6638], ["Rh", "4c", 0.246, 0, 0.8321], ["Rh", "4c", 0.2479, 0, 0.3314], ["Rh", "4d", 0, 0.2494, 0.7483], ["Rh", "4e", 0.5, 0.2494, 0.9145], ["Rh", "8f", 0.2469, 0.2488, 0.0811], ["Cu", "2a", 0, 0, 0.498]], "relaxed_in": "r²SCAN", "starting_structure": "a calculated one from the Alexandria database"}, "values": {"magnetic_order": "antiferromagnetic", "kind_of_order_is_decided_in_this_method": true, "net_moment_μB_per_formula_unit": 0.0, "site_moments_μB": {"Fe": [3.39, -3.39], "Rh1": [0.05, -0.05], "Rh2": [0.15, -0.15], "Rh3": [0.07, -0.07], "Rh4": [0.04, -0.04], "Rh5": [0.06, -0.06], "Rh6": [0.05, -0.05], "Rh7": [0.11, -0.11]}, "list_of_orders": [{"order": "the ground state's order (spins opposed in 2/3 of the Fe–Fe pairs at 5.36 Å and none at 8.73 Å)", "energy_meV_per_magnetic_atom": -56}, {"order": "spins opposed in 2/3 of the Fe–Fe pairs at 5.36 Å and all at 8.73 Å", "energy_meV_per_magnetic_atom": -51}, {"order": "parallel spins", "energy_meV_per_magnetic_atom": 0}, {"order": "spins opposed in none of the Fe–Fe pairs at 5.36 Å and all at 8.73 Å", "energy_meV_per_magnetic_atom": 15.0}]}, "ground_state": {"method": "r²SCAN", "program": "dft", "energy_above_hull_meV_per_atom": 45}, "notes_on_the_results": {"notes": ["By their coarse meshes of k-points, the list's energies can be several meV off.", "Spins are opposed in all of the Fe–Fe pairs at 5.35 Å and in none at 5.37 Å. The spins form alternating (001) layers, 4.6 Å apart.", "This is the lowest state found from eight collinear starts. The list's distances and energies, per Fe, are from rougher runs with fewer k-points, on the structure relaxed from parallel spins. With the two compared states relaxed and with the full k-points, this state lies 61 meV per Fe below parallel spins. The list leaves out further states, from −29 up."]}}